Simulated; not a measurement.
{"formula": "Cu2MgSiSe3S", "space_group": "Cm", "property": "point defect", "of": {"defect": "Se vacancy", "site": ["Se", "2a", 0.6395, 0, 0.2252]}, "method": {"name": "DD-RSH-CAM supercell at one k-point, with the atoms held where r²SCAN left them after a search in PBEsol, and corrected for its size", "program": "VASP 6.6.1, with our DFT code for the band gap and the permittivities, and pydefect 0.10.1 for the correction", "known_error": "Seven anion vacancies' levels were 0.2 eV from measured ones on average."}, "notes": ["The remaining notes are on the crystal's structure and ground state.", "r²SCAN puts Cu's and Ag's filled d levels too high, so such a compound's gap is typically 0.6 to 1.1 eV too narrow, and can close."], "caution": "Some of these results are doubtful; see the notes after them.", "structure": {"cell": {"a": 7.922, "b": 7.937, "c": 6.629, "beta": 126.18}, "sites": [["Cu", "4b", 0, 0.2359, 0], ["Mg", "2a", 0.4812, 0, 0.4739], ["Si", "2a", 0.9988, 0, 0.4828], ["Se", "2a", 0.6395, 0, 0.2252], ["Se", "4b", 0.1235, 0.2298, 0.7423], ["S", "2a", 0.0955, 0, 0.2384]], "relaxed_in": "r²SCAN", "starting_structure": "a calculated one from the Open Quantum Materials Database"}, "values": {"host_band_gap_eV": 2.85, "stable_charges": [2, 0, -1, -2], "transition_levels": [{"charges": "+2/0", "above_valence_band_eV": 0.95, "below_conduction_band_eV": 1.91}, {"charges": "0/-1", "above_valence_band_eV": 2.29, "below_conduction_band_eV": 0.57}, {"charges": "-1/-2", "above_valence_band_eV": 2.53, "below_conduction_band_eV": 0.32}]}, "ground_state": {"method": "r²SCAN", "program": "our DFT code", "energy_above_hull_meV_per_atom": 20, "magnetic_order": "none"}, "notes_on_the_results": {"notes": ["Charges from +2 to −2 were calculated, in a supercell of 48 atoms whose images lie 10.3 Å apart. There, at one mean-value k-point, away from Γ, VASP relaxed 17 defect structures with PBEsol, and then, with r²SCAN, the best at each charge that the defect held. A relaxation stops, often at its first step in the second functional, once it is predicted to gain under 4 meV more in the first or 8 meV in the second, and that gain is counted. One that runs out of steps may have up to 50 meV left. The size correction (after Kumagai and Oba) uses a static permittivity of 8.8 to 9.1 by axis. Of two sites it is on the one that is lowest at a charge of +2, by 0.12 eV in PBEsol. Its other charges were started only there, and on another site its levels may differ.", "VASP then ran DD-RSH-CAM on five of the defect's structures and on the perfect cell, with the atoms held. Those are the states that were stable in r²SCAN or might become so, and the hybrid hasn't tested any other charge. The valence-band top is the perfect cell's highest level, moved by r²SCAN's step from its k-point to the true top, and the gap of 2.9 eV is DD-RSH-CAM's by our DFT code. DD-RSH-CAM's share of exact exchange falls from 100% at short range to 14% at long range, which is the inverse of the crystal's electronic permittivity, and is half way between at 0.4 Å. In our tests DD-RSH-CAM gives Cu₂O its measured gap, but makes those of CuCl, CuBr and CuI 0.5 to 0.8 eV too wide.", "As the Fermi level rises through the gap, the defect's charge goes from +2 to 0, then −1, then −2. (+2/0) lies 0.95 eV above the valence-band top and 1.91 eV below the conduction-band bottom. It takes more than one electron at once (negative U), and there the charge +1 lies 0.18 eV higher. (0/−1) lies 2.29 eV above the valence-band top and 0.57 eV below the conduction-band bottom. (−1/−2) lies 2.53 eV above the valence-band top and 0.32 eV below the conduction-band bottom.", "Counting from the valence-band top, the study from r²SCAN's energies, in HSE06's gap of 2.2 eV, has (+2/0) at 0.49 eV; (0/−1) at 1.62 eV; (−1/−2) at 1.89 eV. That puts (+2/0) 1.72 eV, (0/−1) 0.60 eV and (−1/−2) 0.32 eV below HSE06's conduction-band bottom.", "At a charge of +2, one Mg atom nearby moves 1.3 Å away from the site, and then has 1 S at 2.43 Å, 2 Se at 2.54 Å and 1 Cu at 2.96 Å. At a charge of 0, one Cu atom nearby moves 1.0 Å towards the site, and then has 1 Si at 2.43 Å, 1 S at 2.46 Å, 2 Se at 2.63 to 2.81 Å and 1 Mg at 3.13 Å, while one other Cu atom moves 0.6 Å away from the site. At a charge of −1, with one unpaired electron and 63% of the atoms' spin on two Cu, one Si and one Mg, one Cu atom nearby moves 1.9 Å, into the empty site, and then has 1 Si at 2.31 Å, 1 Cu at 2.47 Å and 1 Mg at 2.66 Å. At a charge of −2, one Cu atom nearby moves 2.2 Å, into the empty site, and then has 1 Si at 2.23 Å, 1 Cu at 2.34 Å and 1 Mg at 2.55 Å.", "At a charge of 0, DD-RSH-CAM leaves a force of 0.7 eV/Å, net of any in the perfect cell, on an atom, so that state might gain up to some tenths of an eV by relaxing.", "At a charge of −1 and −2 it has in effect become Cu on Se's site beside a vacancy of Cu. No barrier to that change was calculated, so a plain vacancy may persist, with other levels. Only the nearest neighbours are listed, so longer bonds may be left out.", "The charge −1 is stable by only 0.12 eV, which is within this method's error, so it may not be stable at all."]}, "run_times": {"this_property": ["Our DFT code, r²SCAN DFPT permittivity and Born charges with their ground state (8 atoms, 128 k-points, further k-points of its own for the field's response): 37 s on 16 vCPUs (AMD EPYC).", "Our DFT code, RPA@r²SCAN dielectric matrix at one q-point with its ground state (8 atoms, 4 k-points, 702 empty bands, 150 eV screening cutoff): 24 s on 16 vCPUs (AMD EPYC).", "Our DFT code, DD-RSH-CAM single point (8 atoms, 100 k-points): 80 s on 16 vCPUs (AMD EPYC).", "Our DFT code, DD-RSH-CAM's screened stand-in single point with band energies (8 atoms, 100 k-points, bands at 3 k-points): 2.2 min on 16 vCPUs (AMD EPYC).", "Our DFT code, r²SCAN single point (8 atoms, 60 k-points): 13 s on 4 vCPUs (AMD EPYC).", "Our DFT code, HSE06 single point with band energies (8 atoms, 100 k-points, bands at 3 k-points): 94 s on 16 vCPUs (AMD EPYC).", "Our DFT code, r²SCAN single point with band energies (8 atoms, 5×5×5 k-mesh, bands at 4 k-points): 16 s on 4 vCPUs (AMD EPYC).", "Our DFT code, r²SCAN DFPT Γ-point phonons, permittivity and Born charges with their ground state (8 atoms, 128 k-points, further k-points of its own for the field's response): 67 s on 16 vCPUs (AMD EPYC).", "pydefect, finite-size charge corrections, 20 runs: 2 s each on 4 vCPUs, summing to 40 s.", "Its runs, timed or not, include those on the perfect crystal, and the semilocal search for the defect's structures."]}}